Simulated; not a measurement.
{"formula": "Ti4GaSnN2", "space_group": "P-6m2", "property": "plasma frequency and Fermi velocity", "method": {"name": "r²SCAN", "program": "The DFT code and BoltzTraP2 26.3.1", "known_error": "In our tests on 28 metals, its plasma frequencies missed the measured ones by 13% in the median and were mostly too high, most of all in the magnets Fe and FeSn, at 1.7 and 2.6 times the measured."}, "notes": ["BoltzTraP2 interpolated the bands from 364 irreducible k-points. The sums over the Fermi surface are at 300 K, without spin–orbit coupling. The plasma frequency is Drude's, unscreened. All electrons are taken to have one mean free path λ, which isn't calculated. Correlations that make electrons heavier are left out."], "values": {"plasma_frequency_eV": 3.95, "rms_fermi_velocity_1e5_m_per_s": 4.05, "resistivity_times_mean_free_path_1e-16_ohm_m2": 14.2, "lowest_plasma_frequency_eV": 2.84, "highest_plasma_frequency_eV": 4.4, "resistivity_times_mean_free_path_along_best_axis_1e-16_ohm_m2": 12.2, "resistivity_times_mean_free_path_along_worst_axis_1e-16_ohm_m2": 21.4}, "structure": {"cell": {"a": 3.047, "c": 13.513}, "sites": [["Ti", "2g", 0, 0, 0.3279], ["Ti", "2h", "1/3", "2/3", 0.159], ["Ga", "1a", 0, 0, 0], ["Sn", "1d", "1/3", "2/3", 0.5], ["N", "2i", "2/3", "1/3", 0.2421]], "relaxed_in": "r²SCAN", "starting_structure": "a calculated one from the Open Quantum Materials Database"}, "ground_state": {"method": "r²SCAN", "program": "dft", "energy_above_hull_meV_per_atom": 24, "magnetic_order": "none"}, "notes_on_the_results": {"notes": ["The plasma frequency is 4.40 eV in the ab plane and 2.84 along c, with a root mean square of 3.95. On their own k-mesh, these sums have 0.50 states per eV and atom at the Fermi level.", "The resistivity times λ is 12.2 × 10⁻¹⁶ Ω m² in the ab plane and 21.4 along c, with a harmonic mean of 14.2."]}, "run_times": {"this_property": ["r²SCAN single point with band energies, 2 runs (8 atoms, 507 k-points): 19 s (bands at 81 k-points) and 26 s (bands at 156 k-points) on 4 vCPUs (AMD EPYC).", "r²SCAN single point with band energies, 3 runs (8 atoms, 507 k-points): from 11 s (bands at 364 k-points) to 16 s (bands at 320 k-points) on 16 vCPUs (AMD EPYC), summing to 40 s.", "BoltzTraP2, band interpolation and Boltzmann transport, 3 runs (8 atoms, 8 bands): from 4 s (81 irreducible k-points) to 5 s (364 irreducible k-points) on 4 vCPUs (AMD EPYC), summing to 13 s.", "Together these used 15 vCPU-minutes."]}}